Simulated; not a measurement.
{"formula": "NaB15", "space_group": "I2_12_12_1", "property": "refractive index and optical absorption", "method": {"name": "r²SCAN by independent particles, moved to HSE06's gap, without excitons, local fields, phonons or spin–orbit coupling", "program": "dft", "known_error": "In our tests on 54 crystals with direct gaps over 1.2 eV, it missed the refractive index measured below the gap by 3% on average, while Abbe numbers were about a quarter too high, and absorption near the edge was often only half the measured."}, "notes": ["The onsets share the error of HSE06's gap. In our tests on 150 semiconductors to which it gave 1 to 4 eV, HSE06 missed the measured gap by 0.3 eV on average, and was up to about 1 eV too narrow in ionic ones.", "Coordinates of k are in the reciprocal axes of the conventional cell.", "The remaining notes are on the crystal's structure and ground state.", "The gap in r²SCAN is typically 20 to 30% too narrow, by our tests."], "structure": {"cell": {"a": 5.691, "b": 8.214, "c": 10.393}, "sites": [["Na", "4b", 0.25, 0.1491, 0], ["B", "4c", 0, 0.25, 0.3649], ["B", "8d", 0.004, 0.4611, 0.3325], ["B", "8d", 0.022, 0.047, 0.6709], ["B", "8d", 0.081, 0.3391, 0.8108], ["B", "8d", 0.0947, 0.3375, 0.191], ["B", "8d", 0.2319, 0.3368, 0.6601], ["B", "8d", 0.2384, 0.4684, 0.9172], ["B", "8d", 0.2413, 0.1368, 0.4133]], "relaxed_in": "r²SCAN", "starting_structure": "a calculated one from the Open Quantum Materials Database"}, "values": {"refractive_index_at_long_wavelengths": 2.87, "electronic_permittivity": 8.22, "refractive_index_at_589_nm": 3.05, "refractive_index_at_589_nm_by_polarisation": {"along a": 3.19, "along b": 3.07, "along c": 2.89}, "birefringence_at_long_wavelengths": 0.216, "birefringence_at_589_nm": 0.302, "abbe_number": null, "onset_of_direct_absorption_at_1_per_μm_eV": 2.88, "onset_above_band_gap_eV": 0.76, "onset_of_direct_absorption_at_10_per_μm_eV": 3.15, "direct_absorption_at_589_nm_per_μm": 0, "efficiency_of_an_ideal_solar_cell_0.5_μm_thick_by_direct_absorption_percent": 4.6}, "ground_state": {"method": "r²SCAN", "program": "dft", "energy_above_hull_meV_per_atom": 0, "magnetic_order": "none"}, "notes_on_the_results": {"notes": ["Every transition is moved up by 0.60 eV, which makes the least direct gap 2.74 eV, as in HSE06. The band gap in HSE06 is 2.12 eV, and without phonons nothing is absorbed between the two.", "The transition across r²SCAN's least direct gap, at a point near k = (0.28, 0, 0), is weak: its Kane energy 2|p|²/m is 0.09 eV, as a mean over polarisations (0.00 along a, 0.12 along b and 0.15 along c). The first transition at that point whose mean Kane energy is 1 eV or more lies 0.60 eV higher.", "Some polarisation reaches 1 per μm at 2.86 eV, and at 2.98 eV all of them do, a spread of 0.12 eV. By axis, it is first reached at 2.86 eV along a, 2.98 eV along b and 2.94 eV along c.", "Up to 10 eV, the mean ε₂, smoothed by 0.1 eV, has peaks of 3.3 at 3.3 eV, 11 at 5.3 eV and 12 at 7.7 eV.", "The mean index rises by 0.1807 from 656 to 486 nm, for an Abbe number of 11.4, which doesn't count, since the crystal absorbs at or near those wavelengths.", "Sunlight (AM1.5G) offers 12.1 mA/cm² above the band gap of 2.12 eV, of which a film 500 nm thick on a mirror, with no reflection at its front, absorbs 2.8 by direct transitions. With only the radiative loss of a perfect absorber with that gap, a film's efficiency would be 4.6%. With so indirect a gap a real film also absorbs with a phonon's help, as silicon does, and could be far more efficient."]}, "run_times": {"this_property": ["HSE06 single point with band energies (32 atoms, 45 k-points, bands at 5 k-points): 57 s on 16 vCPUs (Intel Xeon).", "r²SCAN single point with independent-particle optics (32 atoms, 75 k-points, 121 bands, k·p interpolation between the k-points): 73 s on 4 vCPUs (Intel Xeon).", "r²SCAN single point with independent-particle optics (32 atoms, 75 k-points, 1 k-point for the optics, 40 empty bands): 31 s on 4 vCPUs (Intel Xeon).", "Together these used 22 vCPU-minutes."]}}